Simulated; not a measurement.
{"formula": "NbCoSi", "space_group": "Pnma", "property": "orbital make-up of the electronic states", "method": {"name": "r²SCAN, with Löwdin's projections of the states", "program": "our DFT code", "known_error": "In our tests on 61 crystals, our DFT code and VASP agreed within 0.05 eV on a centre and 1 point on a share nine times in ten, but another choice of orbitals often changes a share by 10 to 60% of itself, and typically moves a centre by 0.1 eV, or by 0.3 for an early metal's d and 0.7 for a metal's p."}, "notes": ["Our DFT code projects the states on free atoms' orbitals, made orthogonal by Löwdin's method, and our own script averages over energy, so counts and shares are approximate.", "A shell's centre is the mean energy of the middle 80% of its filled states, over all its element's atoms, and its marks are the means around their 10% and 90% points. Its count includes its share of the bonds, so a formally empty shell has one too.", "Energies are from the Fermi level, and states are counted down to −12 eV, or −17 for Nb 4d and Si 3p. A shell may have gaps between its marks, so its centre is a mean and needn't be a level. Weight in a distant band can pull a mark far out, and the centre too.", "Densities of states are of both spins, and are converged to about 5%, except beside narrow peaks and in dips. Those at the Fermi level are averaged over about 0.1 eV, so beside a steep edge they take in its tail.", "The rest of the states lies in shells that aren't named, such as most elements' outer s, or in no orbital, as between the atoms. Most metals' empty p shells aren't projected on, so their neighbours' counts and shares take in part of that weight."], "structure": {"cell": {"a": 6.214, "b": 3.638, "c": 6.998}, "sites": [["Nb", "4c", 0.0192, 0.25, 0.1805], ["Co", "4c", 0.14, 0.25, 0.5633], ["Si", "4c", 0.276, 0.25, 0.8835]], "relaxed_in": "r²SCAN", "starting_structure": "a calculated one from the Materials Project"}, "values": {"filled_shells": {"Nb 4d": {"electrons_per_atom": 4.4, "centre_eV": -2.79, "lower_mark_eV": -6.6, "upper_mark_eV": -0.6}, "Co 3d": {"electrons_per_atom": 8.0, "centre_eV": -2.08, "lower_mark_eV": -4.1, "upper_mark_eV": -0.7}, "Si 3p": {"electrons_per_atom": 3.0, "centre_eV": -3.96, "lower_mark_eV": -6.0, "upper_mark_eV": -1.6}}, "states_at_the_fermi_level_per_eV_per_atom": 0.25, "mean_states_per_eV_per_atom_in_ranges_from_the_fermi_level": {"−1.5 to 0 eV": 0.98, "−0.3 to 0 eV": 0.44, "0 to 0.3 eV": 0.28, "0 to 1.5 eV": 0.6}, "shares_at_the_fermi_level_percent": {"Co 3d": 53, "Nb 4d": 38, "Si 3p": 5, "the rest": 4}, "states_at_the_fermi_level_per_eV_per_atom_of_its_element": {"Nb 4d": 0.29, "Co 3d": 0.4, "Si 3p": 0.038}}, "ground_state": {"method": "r²SCAN", "program": "our DFT code", "energy_above_hull_meV_per_atom": 0, "magnetic_order": "none"}, "notes_on_the_results": {"notes": ["Within 1.5 eV of the Fermi level the density of states, per eV and atom and averaged over about 0.1 eV, is highest (1.63) at −1.35 eV. It stays above half of that from −2.88 to −0.53 eV. Within 1.5 eV of the Fermi level it is lowest (0.22) at +0.10 eV."]}, "run_times": {"this_property": ["Our DFT code, r²SCAN single point with density of states (12 atoms, 300 k-points, 1,980-point k-mesh for the density of states): 26 s on 16 vCPUs (AMD EPYC)."]}}